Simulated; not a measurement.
{"series": "A vacancy of O (4-fold in the interior), in a stack of orthorhombic Hf₀.₅Zr₀.₅O₂ between TiN(111) electrodes, by its depth", "what_changes": "its depth", "about": "These values are gathered from the members' own records, and the series may have further members that aren't given here. A pair of members is compared in the methods that have both. The methods disagree on it if two put it in opposite orders, each by more than any stated margin, and it's otherwise too close to tell if one is within that margin. Signs are counted likewise. A percentage is null where the mean size is within the margin. Agreement between methods doesn't show that they're right.", "quantities": [{"quantity": "the formation energy at the electrode's Fermi level, with atoms from their elements, in eV", "methods_and_checks": ["Plane-wave PAW DFT, with waves that fade out about a cutoff of 510 eV and end at 561, a shifted 2×2×1 k-mesh and 0.2 eV of Gaussian smearing, extrapolated to none. The meta-GGA r²SCAN relaxed all the atoms, and so did the screened hybrid HSE06 for a defect that was put over 3.5 Å into the oxide. The other values, with the meta-GGA LAK's and the GGA PBEsol's, are single points on r²SCAN's structures. Each functional's last run had a search for lower electronic states, and a free spin unless a note says otherwise. A hybrid gives the oxide the widest gap of these, and is the least suited to the metal. Against 10 measured barriers for electrons, in stacks with stoichiometric interfaces, HSE06 was 1.34 eV off on average (42% of their size), mostly too low. That failed our check, as it did no better between like cases than predicting no change. Against 8 measured barriers for electrons, in stacks with oxidised interfaces, HSE06 was 0.80 eV off on average (25% of their size), mostly too low. That failed our check, as it did no better between like cases than predicting no change. A defect's shift of the barrier had the measured sign in 9 of 9 cases in HSE06, as a median over sites, though 7 of those medians were under 0.1 eV. No formation energy or size of a shift was checked. The cell is neutral, so any charge on the defect comes from the electrodes, whose Fermi level sets it. Every value is for this cell's 6.3 × 10¹³ defects per cm², with no correction to a lone defect. Inside the oxide that density favours smaller charges, lowers a positive defect's levels and raises a negative one's. No value has vibrations or temperature."], "members": [{"member": "1.1 Å from the electrode's outer plane at interface 1, where O142 had three Ti and one Zr", "note": "In HSE06, LAK, r²SCAN and PBEsol the oxide's inner atoms hold a little charge at the Fermi level, in the tails of the electrode's states or in states of their own. With a free spin HSE06 makes a false magnet of this electrode (0.10 μB on its average atom), so its values here have no spin.", "HSE06": 5.52, "LAK": 5.58, "r²SCAN": 5.72, "PBEsol": 5.48}, {"member": "1.4 Å from the electrode's outer plane at interface 2, where O355 had three Ti and two Hf", "note": "In HSE06, LAK, r²SCAN and PBEsol the oxide's inner atoms hold a little charge at the Fermi level, in the tails of the electrode's states or in states of their own. With a free spin HSE06 makes a false magnet of this electrode (0.10 μB on its average atom), so its values here have no spin. In LAK and r²SCAN the spins of far atoms differ from the clean stack's, which adds noise to that energy.", "HSE06": 5.11, "LAK": 5.28, "r²SCAN": 5.38, "PBEsol": 5.22}], "agreement": {"margin": 0.05, "all methods": {"on_each_member's_sign": {"agree": 2, "disagree": 0}, "on_each_pair's_order": {"agree": 1, "disagree": 0}}, "LAK against HSE06": {"on_each_member's_sign": {"agree": 2, "disagree": 0}, "on_each_pair's_order": {"agree": 1, "disagree": 0}, "mean_difference": 0.115, "mean_absolute_difference_as_percent_of_the_mean_size": 2.2, "mean_absolute_difference_in_changes_between_members_as_percent_of_their_mean_size": 26.8}, "r²SCAN against HSE06": {"on_each_member's_sign": {"agree": 2, "disagree": 0}, "on_each_pair's_order": {"agree": 1, "disagree": 0}, "mean_difference": 0.235, "mean_absolute_difference_as_percent_of_the_mean_size": 4.4, "mean_absolute_difference_in_changes_between_members_as_percent_of_their_mean_size": 17.1}, "PBEsol against HSE06": {"on_each_member's_sign": {"agree": 2, "disagree": 0}, "on_each_pair's_order": {"agree": 1, "disagree": 0}, "mean_difference": 0.035, "mean_absolute_difference_as_percent_of_the_mean_size": 1.4, "mean_absolute_difference_in_changes_between_members_as_percent_of_their_mean_size": 36.6}}}, {"quantity": "the shift of the electron barrier at the nearer interface, in eV", "methods_and_checks": ["Plane-wave PAW DFT, with waves that fade out about a cutoff of 510 eV and end at 561, a shifted 2×2×1 k-mesh and 0.2 eV of Gaussian smearing, extrapolated to none. The meta-GGA r²SCAN relaxed all the atoms, and so did the screened hybrid HSE06 for a defect that was put over 3.5 Å into the oxide. The other values, with the meta-GGA LAK's and the GGA PBEsol's, are single points on r²SCAN's structures. Each functional's last run had a search for lower electronic states, and a free spin unless a note says otherwise. A hybrid gives the oxide the widest gap of these, and is the least suited to the metal. Against 10 measured barriers for electrons, in stacks with stoichiometric interfaces, HSE06 was 1.34 eV off on average (42% of their size), mostly too low. That failed our check, as it did no better between like cases than predicting no change. Against 8 measured barriers for electrons, in stacks with oxidised interfaces, HSE06 was 0.80 eV off on average (25% of their size), mostly too low. That failed our check, as it did no better between like cases than predicting no change. A defect's shift of the barrier had the measured sign in 9 of 9 cases in HSE06, as a median over sites, though 7 of those medians were under 0.1 eV. No formation energy or size of a shift was checked. The cell is neutral, so any charge on the defect comes from the electrodes, whose Fermi level sets it. Every value is for this cell's 6.3 × 10¹³ defects per cm², with no correction to a lone defect. Inside the oxide that density favours smaller charges, lowers a positive defect's levels and raises a negative one's. No value has vibrations or temperature."], "members": [{"member": "1.1 Å from the electrode's outer plane at interface 1, where O142 had three Ti and one Zr", "note": "In HSE06, LAK, r²SCAN and PBEsol the oxide's inner atoms hold a little charge at the Fermi level, in the tails of the electrode's states or in states of their own. With a free spin HSE06 makes a false magnet of this electrode (0.10 μB on its average atom), so its values here have no spin.", "HSE06": -0.03, "LAK": -0.02, "r²SCAN": -0.02, "PBEsol": -0.02}, {"member": "1.4 Å from the electrode's outer plane at interface 2, where O355 had three Ti and two Hf", "note": "In HSE06, LAK, r²SCAN and PBEsol the oxide's inner atoms hold a little charge at the Fermi level, in the tails of the electrode's states or in states of their own. With a free spin HSE06 makes a false magnet of this electrode (0.10 μB on its average atom), so its values here have no spin. In LAK and r²SCAN the spins of far atoms differ from the clean stack's, which adds noise to that energy.", "HSE06": 0.02, "LAK": 0.01, "r²SCAN": 0.01, "PBEsol": 0.02}], "agreement": {"margin": 0.02, "all methods": {"on_each_member's_sign": {"agree": 0, "disagree": 0, "too_close_to_tell": 2}, "on_each_pair's_order": {"agree": 1, "disagree": 0}}, "LAK against HSE06": {"on_each_member's_sign": {"agree": 0, "disagree": 0, "too_close_to_tell": 2}, "on_each_pair's_order": {"agree": 1, "disagree": 0}, "mean_difference": 0.0, "mean_absolute_difference_as_percent_of_the_mean_size": 40.0, "mean_absolute_difference_in_changes_between_members_as_percent_of_their_mean_size": 40.0}, "r²SCAN against HSE06": {"on_each_member's_sign": {"agree": 0, "disagree": 0, "too_close_to_tell": 2}, "on_each_pair's_order": {"agree": 1, "disagree": 0}, "mean_difference": 0.0, "mean_absolute_difference_as_percent_of_the_mean_size": 40.0, "mean_absolute_difference_in_changes_between_members_as_percent_of_their_mean_size": 40.0}, "PBEsol against HSE06": {"on_each_member's_sign": {"agree": 0, "disagree": 0, "too_close_to_tell": 2}, "on_each_pair's_order": {"agree": 1, "disagree": 0}, "mean_difference": 0.005, "mean_absolute_difference_as_percent_of_the_mean_size": 20.0, "mean_absolute_difference_in_changes_between_members_as_percent_of_their_mean_size": 20.0}}}]}